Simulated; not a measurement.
{"formula": "CeCoIn5", "space_group": "P4/mmm", "property": "relaxed structure and ground state", "method": {"name": "rev-vdW-DF2", "program": "VASP 6.6.1", "in_general": "The crystal is relaxed with density functional theory in VASP, a plane-wave PAW code, using rev-vdW-DF2, a nonlocal van der Waals functional, with spin. DFT starts from a learned potential's guess (PET-MAD or PET-OMat) where that lies near the starting structure, and from the starting structure too where the guess goes far. A few collinear magnetic orders are tried wherever a moment survives, and the relaxation keeps the starting symmetry unless such an order lowers it. All this is at 0 K, for perfectly ordered crystals, without zero-point energy, spin–orbit coupling or a Hubbard U. VASP gives the energies, forces and stresses, and our own optimiser moves the atoms and the cell, with the stress corrected for the finite cutoff.", "caveats": ["A partly filled f shell can have several states, which VASP didn't search, so this one may not be the lowest. We haven't tested this functional against measurements on such crystals."]}, "notes": ["Ce's 4f electrons are in the valence. Functionals often place such levels poorly, and we haven't tested rev-vdW-DF2 on them.", "A partly filled f shell can have several states, which VASP didn't search, so this one may not be the lowest. We haven't tested this functional against measurements on such crystals."], "caution": "Some of these results are doubtful; see the notes after them.", "values": {"volume_Å3_per_atom": 22.88, "density_g_per_cm3": 8.02, "formation_energy_eV_per_atom": -0.262, "band_gap_eV": 0.0, "magnetic_order": "ferromagnetic", "net_spin_moment_μB_per_formula_unit": 0.94, "largest_atomic_spin_moment_μB": 0.76}, "structure": {"cell": {"a": 4.612, "c": 7.529}, "sites": [["Ce", "1a", 0, 0, 0], ["Co", "1b", 0, 0, 0.5], ["In", "1c", 0.5, 0.5, 0], ["In", "4i", 0, 0.5, 0.3084]], "relaxed_in": "rev-vdW-DF2", "starting_structure": "a measured one from the Crystallography Open Database", "before_relaxation": {"space_group": "P4/mmm", "cell": {"a": 4.601, "c": 7.54}, "sites": [["Ce", "1a", 0, 0, 0], ["Co", "1b", 0, 0, 0.5], ["In", "1c", 0.5, 0.5, 0], ["In", "4i", 0, 0.5, 0.3103]]}}, "measured": ["Measured at an unlisted temperature: a = 4.601 Å and c = 7.540 Å (Izvestiya Akademii Nauk SSSR, Metally, page 213, 1989; COD 1524640). The relaxed volume is 0.3% larger. In the measured cell, the relaxed fractional coordinates put every atom within 0.02 Å of its measured place."], "notes_on_the_results": {"notes": ["Relaxed CeCoIn₅: space group P4/mmm, 7 atoms in the primitive cell, 22.88 Å³ per atom, 8.02 g/cm³", "Neighbours: Ce has 12 In (4 at 3.26 and 8 at 3.27 Å) [cuboctahedron]. Co has 8 In at 2.72 Å [cube]. In1 has 4 Ce at 3.26 Å and 8 In at 3.27 Å [cuboctahedron]. In2 has 2 Co at 2.72 Å, 7 In (1 at 2.88, 4 at 3.26 and 2 at 3.27 Å) and 2 Ce at 3.27 Å. The shortest Ce–Co distance is 3.76 Å.", "Formation energy: −0.262 eV per atom, from fcc Ce (space group Fm-3m), ferromagnetic hcp Co (space group P6_3/mmc) and tetragonal In (space group I4/mmm).", "Magnetism: undecided, since the lowest states are too close to rank with confidence. One has opposed spins and no net moment, and the results here are for another, which is ferromagnetic, with a net moment of 0.94 μB per formula unit (μ₀M = 0.068 T). The moments within atomic spheres, whose radii are about 0.4 of each atom's shortest bond and so grow with it, are Ce 0.76 μB.", "This is the lowest state found from eight collinear starts. On the structure relaxed from parallel spins, rougher runs with fewer k-points give the states these energies in meV per Ce, by the share of Ce–Ce pairs that are opposed: parallel, 0; none at 4.61 Å and all at 7.53 Å, +1.4; half at 4.61 Å and none at 7.53 Å, +6.7; half at 4.61 Å and all at 7.53 Å, +10.0; all at 4.61 Å and none at 7.53 Å, +10.4. The list leaves out further states, from +16.9 up.", "Band gap (rev-vdW-DF2): none, so it is a metal. The density of states at the Fermi level, averaged over about 0.1 eV, is 0.98 per eV per atom. Its spin polarisation is 48%, in favour of the majority spin."]}, "run_times": {"this_calculation": ["VASP, rev-vdW-DF2 single point, 16 runs: from 2.9 min (7 atoms, 150 k-points, light settings) to 80 min (14 atoms, 144 k-points, spin-polarised) on 16 vCPUs (AMD EPYC), summing to 7.2 h.", "VASP, rev-vdW-DF2 single point (28 atoms, 64 k-points, spin-polarised, light settings): 5.0 h on 32 vCPUs (Intel Xeon).", "The learned potential PET-OMat, finite-difference Hessian to precondition DFT's relaxation, 4 runs: from 6 s (14 atoms) to 12 s (7 atoms) on 4 vCPUs (AMD EPYC), summing to 38 s.", "VASP, rev-vdW-DF2 relaxation, 4 runs (spin-polarised): from 22 min (7 atoms, 128 k-points, 4 steps) to 5.4 h (14 atoms, 144 k-points, 8 steps) on 16 vCPUs (AMD EPYC), summing to 8.0 h.", "VASP, rev-vdW-DF2 single point with band energies (7 atoms, 288 k-points, bands at 88 k-points, spin-polarised): 14 min on 16 vCPUs (AMD EPYC).", "Together these used 406 vCPU-hours."]}}